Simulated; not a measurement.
{"formula": "TiOCl", "space_group": "Pmmn", "property": "formation and cohesive energy", "units": {"formation energy": "eV per atom", "cohesive energy": "eV per atom"}, "notes": ["The measured volume is a single paper's, mostly at room temperature, and other papers' can differ from it by 1 or 2%.", "These energies are for 0 K, without zero-point motion, and without spin–orbit coupling unless their method names it.", "The starting structure is a measured one from the Crystallography Open Database, with 6 atoms in the primitive cell.", "The ground states with a U are in r²SCAN+U+rVV10 (U = 1.4 eV on Ti).", "Each ground state has the lowest of a few collinear magnetic orders, which needn't be the real crystal's.", "A method without structure_from relaxed the crystal itself. Its time sums all of its runs on this crystal, with any search of magnetic orders. A method with structure_from starts from that ground state, whose runs its time leaves out, and so does one with relaxed_again_from, which then relaxes the crystal by its own method. Runs on elements and free atoms, which many crystals share, are mostly left out too. Machines differ, so like runs' times can differ severalfold. K-points are counted before symmetry."], "notes_on_several_methods": [{"methods": ["BLYP", "revPBE", "RPBE", "BEEF-vdW", "vdW-DF2"], "note": "The ground state's runs didn't search the filling of the open d or f shell, so a state of lower energy, perhaps with a gap, may have been missed."}], "caution": "Some of these results are doubtful; see the notes after them.", "calculated": {"the local density approximation": [{"method": "LDA", "program": "our DFT code", "notes": ["Its PAW files were made for PBE, and in tests two programs' LDA formation energies typically differed by 0.01 eV per atom, and by 0.02 in oxides."], "values": {"formation energy": -2.652}, "volume_above_measured_percent": -11.1, "magnetic_order": "none", "vCPU_hours": 0.22, "longest_run": "Our DFT code, LDA relaxation (6 atoms, 384 k-points, 9 steps): 31 s on 4 vCPUs (Intel Xeon)"}], "GGAs": [{"method": "BLYP", "program": "our DFT code", "caution": "Some of these results are doubtful; see the notes after them.", "values": {"formation energy": -2.423}, "volume_above_measured_percent": 77.8, "magnetic_order": "antiferromagnetic, undecided", "vCPU_hours": 1.9, "longest_run": "Our DFT code, BLYP relaxation (6 atoms, 378 k-points, 29 steps): 2.3 min on 4 vCPUs (Intel Xeon)", "notes_on_the_results": {"notes": ["Its layers, chains or molecules are all but unbound in this functional, so its volume probably depends on where the relaxation stopped."]}}, {"method": "PBE", "program": "our DFT code", "values": {"formation energy": -2.335}, "volume_above_measured_percent": 10.2, "magnetic_order": "none", "vCPU_hours": 1.6, "longest_run": "Our DFT code, PBE relaxation (12 atoms, 196 k-points, spin-polarised, 12 steps): 60 s on 16 vCPUs (Intel Xeon)"}, {"method": "PBEsol", "program": "our DFT code", "values": {"formation energy": -2.421}, "volume_above_measured_percent": -0.7, "magnetic_order": "none", "vCPU_hours": 0.26, "longest_run": "Our DFT code, PBEsol relaxation (6 atoms, 378 k-points, 10 steps): 29 s on 4 vCPUs (Intel Xeon)"}, {"method": "revPBE", "program": "our DFT code", "caution": "Some of these results are doubtful; see the notes after them.", "values": {"formation energy": -2.205}, "volume_above_measured_percent": 29.6, "magnetic_order": "antiferromagnetic, undecided", "vCPU_hours": 1.5, "longest_run": "Our DFT code, revPBE relaxation (6 atoms, 378 k-points, 13 steps): 53 s on 4 vCPUs (Intel Xeon)", "notes_on_the_results": {"notes": ["Its layers, chains or molecules are all but unbound in this functional, so its volume probably depends on where the relaxation stopped."]}}, {"method": "RPBE", "program": "our DFT code", "caution": "Some of these results are doubtful; see the notes after them.", "values": {"formation energy": -2.198}, "volume_above_measured_percent": 20.4, "magnetic_order": "antiferromagnetic, undecided", "vCPU_hours": 2.3, "longest_run": "Our DFT code, RPBE relaxation (24 atoms, 80 k-points, spin-polarised, 19 steps): 61 s on 16 vCPUs (AMD EPYC)", "notes_on_the_results": {"notes": ["Its layers, chains or molecules are all but unbound in this functional, so its volume probably depends on where the relaxation stopped."]}}], "GGAs with dispersion forces": [{"method": "BEEF-vdW", "program": "VASP 6.6.1", "values": {"formation energy": -2.368}, "volume_above_measured_percent": 5.9, "magnetic_order": "ferromagnetic, undecided"}, {"method": "optB86b-vdW", "program": "VASP 6.6.1", "values": {"formation energy": -2.528}, "volume_above_measured_percent": -5.4, "magnetic_order": "none"}, {"method": "optB88-vdW", "program": "VASP 6.6.1", "values": {"formation energy": -2.592}, "volume_above_measured_percent": -4.5, "magnetic_order": "none"}, {"method": "PBE+D3", "program": "our DFT code", "values": {"formation energy": -2.369}, "volume_above_measured_percent": -6.3, "magnetic_order": "none", "vCPU_hours": 0.37, "longest_run": "Our DFT code, PBE+D3 relaxation (6 atoms, 378 k-points, 9 steps): 24 s on 4 vCPUs (Intel Xeon)"}, {"method": "rev-vdW-DF2", "program": "VASP 6.6.1", "values": {"formation energy": -2.505}, "volume_above_measured_percent": -5.1, "magnetic_order": "none"}, {"method": "revPBE+D3", "program": "our DFT code", "values": {"formation energy": -2.276}, "volume_above_measured_percent": -8.6, "magnetic_order": "none", "vCPU_hours": 1.4, "longest_run": "Our DFT code, revPBE+D3 relaxation (12 atoms, 200 k-points, spin-polarised, 15 steps): 64 s on 16 vCPUs (Intel Xeon)"}, {"method": "rVV10", "program": "VASP 6.6.1", "values": {"formation energy": -2.506}, "volume_above_measured_percent": -4.0, "magnetic_order": "none"}, {"method": "vdW-DF-cx", "program": "VASP 6.6.1", "values": {"formation energy": -2.485}, "volume_above_measured_percent": -4.7, "magnetic_order": "none"}, {"method": "vdW-DF2", "program": "VASP 6.6.1", "values": {"formation energy": -2.614}, "volume_above_measured_percent": 6.4, "magnetic_order": "antiferromagnetic"}, {"method": "vdW-DF3-opt2", "program": "VASP 6.6.1", "values": {"formation energy": -2.54}, "volume_above_measured_percent": -6.3, "magnetic_order": "none"}], "meta-GGAs": [{"method": "LAK", "program": "VASP 6.6.1", "values": {"formation energy": -2.695}, "volume_above_measured_percent": 2.2, "magnetic_order": "antiferromagnetic", "notes_on_the_results": {"notes": ["Its formation energy is from ω-Ti (space group P6/mmm, ferrimagnetic in LAK, unlike the real metal; LAK puts this form 16 meV per atom lower than hcp Ti), O₂ molecules and Cl₂ molecules."]}}, {"method": "MS2", "program": "VASP 6.6.1", "values": {"formation energy": -2.517}, "volume_above_measured_percent": 6.2, "magnetic_order": "antiferromagnetic"}, {"method": "revTPSS", "program": "VASP 6.6.1", "notes": ["In our tests this functional took one or more elements, which it isn't run on, to energies that seem too low by over 0.1 eV per atom. A compound could do the same."], "caution": "Some of these results are doubtful; see the notes after them.", "values": {"formation energy": -2.365}, "volume_above_measured_percent": 18.5, "magnetic_order": "none"}, {"method": "r²SCAN", "program": "our DFT code", "values": {"formation energy": -2.626, "cohesive energy": 5.57}, "volume_above_measured_percent": 3.4, "magnetic_order": "antiferromagnetic", "vCPU_hours": 2.4, "longest_run": "Our DFT code, r²SCAN relaxation (12 atoms, 440 k-points, spin-polarised, 14 steps): 1.9 min on 16 vCPUs (Intel Xeon)", "notes_on_the_results": {"notes": ["Its formation energy is from ω-Ti (space group P6/mmm, lower in r²SCAN than its usual form), O₂ molecules and Cl₂ molecules."]}}, {"method": "r²SCAN", "program": "VASP 6.6.1", "values": {"formation energy": -2.636, "cohesive energy": 5.55}, "volume_above_measured_percent": 3.2, "magnetic_order": "antiferromagnetic", "notes_on_the_results": {"notes": ["Its formation energy is from ω-Ti (space group P6/mmm, lower in r²SCAN than its usual form), O₂ molecules and Cl₂ molecules."]}}, {"method": "r²SCAN+D3", "program": "our DFT code", "values": {"formation energy": -2.643}, "volume_above_measured_percent": -1.4, "magnetic_order": "antiferromagnetic", "vCPU_hours": 1.1, "longest_run": "Our DFT code, r²SCAN+D3 relaxation (6 atoms, 378 k-points, spin-polarised, 18 steps): 65 s on 16 vCPUs (Intel Xeon)"}, {"method": "r²SCAN+D4", "program": "our DFT code", "values": {"formation energy": -2.676}, "volume_above_measured_percent": 0.3, "magnetic_order": "antiferromagnetic", "vCPU_hours": 1.9, "longest_run": "Our DFT code, r²SCAN+D4 relaxation (12 atoms, 192 k-points, spin-polarised, 15 steps): 71 s on 16 vCPUs (Intel Xeon)"}, {"method": "r²SCAN+rVV10", "program": "our DFT code", "values": {"formation energy": -2.678, "cohesive energy": 5.7}, "volume_above_measured_percent": -1.2, "magnetic_order": "antiferromagnetic", "vCPU_hours": 24, "longest_run": "Our DFT code, r²SCAN+rVV10 relaxation (24 atoms, 112 k-points, spin-polarised, 16 steps): 22 min on 32 vCPUs (AMD EPYC)", "notes_on_the_results": {"notes": ["Its formation energy is from ω-Ti (space group P6/mmm, lower in r²SCAN+rVV10 than its usual form), O₂ molecules and Cl₂ molecules."]}}, {"method": "SCAN", "program": "VASP 6.6.1", "values": {"formation energy": -2.658}, "volume_above_measured_percent": 1.8, "magnetic_order": "antiferromagnetic", "notes_on_the_results": {"notes": ["Its formation energy is from ω-Ti (space group P6/mmm, ferrimagnetic in SCAN, unlike the real metal; SCAN puts this form 27 meV per atom lower than hcp Ti), O₂ molecules and Cl₂ molecules."]}}], "functionals with a Hubbard U": [{"method": "r²SCAN+U+rVV10", "program": "our DFT code", "is_fitted_to_such_measurements": true, "notes": ["The reference energies of O₂, F₂, Cl₂ and each metal with a U, and most values of U, were fitted to measured formation enthalpies, which may have included this crystal's."], "values": {"formation energy": -2.658}, "volume_above_measured_percent": 0.4, "magnetic_order": "antiferromagnetic", "vCPU_hours": 1.4, "longest_run": "Our DFT code, r²SCAN+U+rVV10 search for the lowest filling of the orbitals (6 atoms, 30 k-points, spin-polarised, light settings): 2.4 min on 4 vCPUs (AMD EPYC)"}], "hybrid functionals": [{"method": "HSE06+D3", "program": "our DFT code", "values": {"formation energy": -2.612}, "volume_above_measured_percent": -3.4, "magnetic_order": "antiferromagnetic", "vCPU_hours": 26, "longest_run": "Our DFT code, r²SCAN+rVV10 relaxation (24 atoms, 112 k-points, spin-polarised, 16 steps): 22 min on 32 vCPUs (AMD EPYC)", "notes_on_the_results": {"notes": ["Its formation energy is from ω-Ti (space group P6/mmm, ferrimagnetic in the lowest state that our search found in HSE06+D3, unlike the real metal; HSE06+D3 puts this form 37 meV per atom lower than hcp Ti), O₂ molecules and Cl₂ molecules."]}}, {"method": "HSEsol", "program": "our DFT code", "values": {"formation energy": -2.66}, "volume_above_measured_percent": 4.5, "magnetic_order": "antiferromagnetic", "vCPU_hours": 13, "longest_run": "Our DFT code, HSEsol relaxation (12 atoms, 54 k-points, spin-polarised, 8 steps): 23 min on 16 vCPUs (Intel Xeon)", "notes_on_the_results": {"notes": ["Its formation energy is from ω-Ti (space group P6/mmm, ferrimagnetic in the lowest state that our search found in HSEsol, unlike the real metal; HSEsol puts this form 27 meV per atom lower than hcp Ti), O₂ molecules and Cl₂ molecules."]}}, {"method": "r²SCAN0", "program": "our DFT code", "values": {"formation energy": -2.853}, "volume_above_measured_percent": 3.7, "magnetic_order": "antiferromagnetic", "vCPU_hours": 4.9, "longest_run": "Our DFT code, r²SCAN0 relaxation (12 atoms, 54 k-points, spin-polarised, 8 steps): 3.1 min on 16 vCPUs (Intel Xeon)", "notes_on_the_results": {"notes": ["Its formation energy is from ω-Ti (space group P6/mmm, ferrimagnetic in the lowest state that our search found in r²SCAN0, unlike the real metal; r²SCAN0 puts this form 99 meV per atom lower than hcp Ti), O₂ molecules and Cl₂ molecules."]}}]}, "without_a_value": [{"methods": ["AM05 in VASP"], "why": "It gave no result. The electrons did not reach self-consistency."}, {"methods": ["OFR2 in VASP"], "why": "Our set-up doesn't run it."}], "notes_on_the_results": {"notes_on_several_methods": [{"methods": ["BLYP", "revPBE", "RPBE", "revTPSS"], "note": "Its relaxation moved far from the starting structure, so its bonding may differ from the real crystal's."}]}}